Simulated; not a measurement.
{"formula": "Ag3PO4", "space_group": "R3c", "property": "elastic stiffness", "method": {"name": "r²SCAN, from the stresses under strains of about 1% with the atoms relaxed, at 0 K", "program": "dft", "known_error": "In our tests of r²SCAN on semiconductors and insulators without moments, the bulk modulus was typically 6% from the measured one (167 crystals), and the shear modulus 4%, mostly too high (57)."}, "notes": ["The constants are the independent ones, in Voigt's notation, with x along a and y in the plane of a and b.", "The first three moduli are a polycrystal's, as Hill's means of Reuss's and Voigt's bounds, and they give the sound speeds and the Debye temperature. The hydrostatic bulk modulus is a single crystal's, in the limit of zero pressure. The minimum conductivity is Cahill's estimate of what vibrations alone would carry in the same solid fully disordered, at high temperature, and isn't the crystal's.", "An elastically stable crystal can still have unstable vibrations.", "The remaining notes are on the crystal's structure and ground state.", "r²SCAN puts Cu's and Ag's filled d levels too high, so such a compound's gap is typically 0.8 to 1.5 eV too narrow, and can close."], "caution": "The crystal's structure or ground state is in some doubt; see the notes after the results.", "structure": {"cell": {"a": 8.51, "c": 10.457}, "sites": [["Ag", "18b", 0.0337, 0.2652, 0], ["P", "6a", 0, 0, 0.2318], ["O", "6a", 0, 0, 0.0815], ["O", "18b", 0.087, 0.1984, 0.2785]], "relaxed_in": "r²SCAN", "starting_structure": "a calculated one from the Alexandria database"}, "values": {"bulk_modulus_GPa": 81.9, "shear_modulus_GPa": 12.3, "young_modulus_GPa": 35.3, "poisson_ratio": 0.43, "elastically_stable": true, "elastic_constants_GPa": {"C11": 105, "C12": 81.9, "C13": 71.4, "C33": 88.0, "C44": 15.4, "C14": 5.3}, "density_g_per_cm3": 6.36, "hydrostatic_bulk_modulus_GPa": 80.8, "bulk_modulus_bounds_GPa": [80.8, 83.0], "shear_modulus_bounds_GPa": [11.4, 13.3], "universal_anisotropy_index": 0.9, "bulk_over_shear_modulus": 6.64, "young_moduli_along_x_y_z_GPa": [30.4, 30.4, 33.4], "linear_compressibilities_along_x_y_z_per_TPa": [2.66, 2.66, 7.05], "longitudinal_sound_speed_km_per_s": 3.93, "transverse_sound_speed_km_per_s": 1.39, "mean_sound_speed_km_per_s": 1.58, "debye_temperature_K": 197, "minimum_lattice_thermal_conductivity_W_per_m_K": 0.65}, "measured": ["Measured on Ag3PO4 (P-43n): density 6.37 g/cm³.", "Measured on Ag3PO4 (P-43n): density 6.39 g/cm³."], "ground_state": {"method": "r²SCAN", "program": "dft", "energy_above_hull_meV_per_atom": 10, "magnetic_order": "none"}, "notes_on_the_results": {"notes": ["The remaining notes are on the crystal's structure and ground state.", "The crystal lies 10 meV per atom above another structure of this formula, one built by analogy with a form of Ag₃VO₄, in space group C2/c."]}, "run_times": {"this_property": ["r²SCAN relaxation in a fixed cell for the elastic constants, 5 runs (16 atoms, 256 k-points): from 26 s (4 steps) to 78 s (5 steps) on 16 vCPUs (AMD EPYC), summing to 4.9 min."]}}